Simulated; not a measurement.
{"formula": "CaAg4", "space_group": "I4/m", "property": "surface energy and work function", "of": {"face": "(1 1 0)", "termination": "Ag, with Ag at 0.77 Å and Ca at 1.82 Å beneath it as cut"}, "method": {"name": "r²SCAN on a slab", "program": "dft", "known_error": "In our r²SCAN tests, work functions were 0.2 eV too low on average and up to 0.7 (37 faces of 16 crystals), and five elements' mean surface energies within 21% of measurement; compounds' are untested."}, "notes": ["The surface stress is rough: in our test on one face of a metal, it went from 0.8 to 1.9 N/m with the mesh and the thickness.", "The cut breaks 38.3 Ag–Ag (2.81 to 3.23 Å) and 9.6 Ca–Ag (3.07 Å) bonds per nm², for the two new faces together.", "The slab is bare and stoichiometric. A learned potential (PET-OMat) chose its cut and starting positions, from which r²SCAN relaxed it. A reconstruction may have been missed, and no other thickness was tried."], "values": {"surface_energy_J_per_m2": 0.98, "work_function_eV": 4.17, "tensile_surface_stress_averaged_over_directions_N_per_m": -0.1, "outer_atoms_move_out_from_slab_middle_A": {"Ag": -0.13}}, "structure": {"cell": {"a": 6.652, "c": 4.436}, "sites": [["Ca", "2a", 0, 0, 0], ["Ag", "8h", 0.1949, 0.4179, 0]], "relaxed_in": "r²SCAN", "starting_structure": "a calculated one from the Alexandria database", "slab": {"atoms": 15, "thickness_A": 14.1, "surface_cell": {"a": 4.44, "b": 5.2, "gamma": 64.8}}}, "ground_state": {"method": "r²SCAN", "program": "dft", "energy_above_hull_meV_per_atom": 45, "magnetic_order": "none"}, "run_times": {"this_property": ["The learned potential PET-OMat, first guess at the structure, which DFT may not use (5 atoms): 10 s on 4 vCPUs (Intel Xeon).", "The learned potential PET-OMat, screening and relaxations of candidate slabs, 3 runs (at most 112 atoms): from 37 s (1 face) to 3.7 min (15 faces) on 16 vCPUs (AMD EPYC), summing to 5.3 min.", "r²SCAN relaxation in a fixed cell, 5 runs (cell with vacuum): from 14 s (15 atoms, 81 k-points, 4 steps) to 1.9 min (40 atoms, 28 k-points, 5 steps) on 16 vCPUs (AMD EPYC), summing to 4.6 min.", "r²SCAN single point, 6 runs: from 19 s (15 atoms, 169 k-points, cell with vacuum) to 2.1 min (40 atoms, 66 k-points, cell with vacuum) on 16 vCPUs, summing to 5.5 min.", "r²SCAN single point, 3 runs (5 atoms): from 2.3 min (2,079 k-points) to 3.2 min (2,366 k-points) on 4 vCPUs (Intel Xeon), summing to 8.0 min.", "Together these used 4.7 vCPU-hours.", "These runs were for 5 cuts of its faces together."]}}